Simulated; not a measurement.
{"film": "amorphous In–Ga–Zn oxide (In:Ga:Zn = 1:3:2)", "defect": "one F in place of an O", "series": "F atoms in place of O in amorphous In–Ga–Zn oxide (In:Ga:Zn = 1:3:2), from site to site", "method": "Plane-wave PAW DFT in our DFT code, at the one k-point (¼, ¼, ¼) and at the film's own fixed lattice. r²SCAN found the structures, with the middle of a smooth cutoff at 330 eV in the searches and then at 540 eV. HSE06, DD-PBE0 and HISS are single points at those structures, at 510 eV. DD-PBE0 has 1/ε∞ = 0.294 of exact exchange, by the film's calculated ε∞, and HISS is a double range-separated hybrid. An even number of electrons was relaxed without spin, and then tested for a lower magnetic state in r²SCAN, but not in the hybrids. \"HSE06, relaxed\" is no single point, but has each structure converged again in HSE06. At each charge DFT relaxed starting structures about the site. Where a first round of those gave a form of the wanted sort, with an even number of electrons, a learned potential proposed more. The lowest form of that sort was taken, which needn't be the lowest in the cell. Where hops were searched, it then settled, step by step, into any lower minimum that it reaches with its charge kept, either over less than 0.2 eV or, if that minimum is no hop away, by a way no higher than its lowest hop. The film wasn't annealed about it. At +1 it's the ion F⁻ at the chosen O's site, or within 2.5 Å of it. At −1, r²SCAN searched for a form that traps two further electrons on metals, of which one lies within 4.2 Å of that site or of the ion. Where there is none, or the level (+1/−1) lies over the conduction edge, it's a shallow donor as far as this search shows, and any such trap is at most metastable. Its starts had the ion at or beside its site, so that form and level are for an ion that has had no time to diffuse away. Parting into a neutral vacancy and a distant ion is often lower, and is estimated apart, where both were calculated. That adds the vacancy's formation energy to that of the added ion that is its cell's lowest in r²SCAN, with no interaction or barrier. Charge 0 wasn't searched, since all three traps of one electron that we tested gave it to the band in a larger cell. A formation energy has the Fermi level at the same method's conduction edge, counts F from ½F₂ and O from ½O₂ at rest, and has Kumagai and Oba's correction for a charge's images. A level (q/q′) is the Fermi level at which those charges' lowest forms tie. Unless they say otherwise, levels are counted from the same method's conduction edge in the perfect cell, with its atoms at rest, so a positive one is in the band. The valence edge is that cell's highest filled level, and a level under it means that the holes would rather be in the band. Two charges' forms may lie at different places, and what is calculated from both then includes the energy of that move. The edges are from a 2×2×2 mesh through Γ. Electrons that spread over more than a quarter of the atoms are the band's, and give no value. Atoms' charges and spins, lengths and harmonic wavenumbers are r²SCAN's, the last with all but the defect's own atoms held. A free energy adds the ideal gases, those atoms' modes and an O₂'s spin states, less the chosen O's three modes for each O of the film that those atoms include or replace, and no other change in the film's vibrations or edges. To see whether the glass itself had relaxed, each of r²SCAN's forms was undone and relaxed, which can miss a gain. A form one hop away wasn't, and may include one. It's the end of a hop that was recorded, and others may end lower. In, Ga and Zn count as bonded to O, F or N within 2.65, 2.35 and 2.5 Å, and to Cl within 0.35 more. Two anions are bonded within 2.1 Å, or 2.3 with Cl. A metal's count of O leaves out an added O₂. Its bond to O is broken or made if it passes that length by 0.15 Å on both sides. Coordinates are in Å from the middle of the defect's anions, or from the O that has most of a lone hole, as are a form's distances to the chosen site and to other forms. The film's change leaves out any atom that is added or taken out, with its bonds.", "film's_making": "The film is modelled by 8 cubic, periodic and stoichiometric cells of 168 atoms, with no surface and no hydrogen of their own. A learned potential cooled each from a melt, at 10 K/ps from 1,900 to 700 K, at no pressure. r²SCAN relaxed the cells to zero pressure, though a cube keeps a shear stress of about 1 GPa, and aged them: it put a vacancy (neutral, and +2) or a proton at each O, or a hydride beside each metal atom, relaxed, undid that and relaxed again, and kept any form that was over 0.04 eV lower with no O–O or metal–metal bond. A wider search can still find lower ones. A sputtered or ALD film isn't made so, and its structure may differ.", "known_errors": "At 30 sites of ten such defects in three compositions, r²SCAN's search was repeated with up to twice the starts and other random shakes. Of their 55 forms, 51 kept their energy within 0.05 eV. The other four differed by 0.3 to 0.5 eV (20 to 35% of r²SCAN's mean gap), two each way, so a search can miss a lower form. The two that fell were among the five traps beside F or Cl, so the level (+1/−1) may well be too high, there by 0.15 eV. In cells four times as large, relaxed again in r²SCAN at the lower cutoff and with no new search, 55 formation energies moved by 0.13 eV, and 39 levels by 0.12 (root mean squares; both about 9% of that gap). Those of charged added O, of two holes and of two trapped electrons moved by up to 0.5. At the same structures, 16 r²SCAN levels differed in VASP by 0.04 eV, and 47 formation energies by 0.08 (root mean squares; 3 and 6% of that gap). From each method's conduction edge, 27 two-electron levels of added O, and of N, F or Cl in an O's place, lay on average 0.60 eV higher in r²SCAN than in the RPA with G₀W₀'s edge, and 0.42 higher in HSE06 (20 and 14% of G₀W₀'s gap). DD-PBE0's and HISS's differed from the RPA's by 2 and 4% of it (root mean squares).", "lab_check": "No energy or level of this defect in an amorphous film was compared with a measurement, so those and their trends with composition are unchecked. In crystals, the enthalpies of making ZnF₂ and GaF₃ from their metals' oxides and F₂, with O₂ given off, were compared with measured ones, at 298 K and with r²SCAN's harmonic modes. HSE06's were 2.5% off (0.05 eV for each F; a root mean square), within our bar of 0.2 eV, r²SCAN's and DD-PBE0's 3%, and HISS's 6%. In crystalline In₂O₃ and ZnO, r²SCAN's search found no form that traps further electrons. That agrees with measured films of In₂O₃ and (Mg,Zn)O, in which F is a shallow donor, though most of their F gives no carrier. HSE06's gap of amorphous InGaZnO₄ is 21% under measured ones, and DD-PBE0's and HISS's are 8 to 9% over.", "cell": {"atoms": "In12 Ga36 Zn24 O96", "side_Å": 12.84, "film's_density_g/cm³": 5.48}, "site": "cell 8, site 108 (GaZn3), an O that was chosen at random, apart from its cell's others", "that_O_in_the_perfect_film": {"its_metals_(and_how_many_O_each_has)": "Ga at 1.89 Å (5 O), Zn at 1.99 Å (4 O), Zn at 1.99 Å (4 O), Zn at 2.00 Å (4 O)", "Bader_charge_e": -1.31, "electron's_potential_energy_over_the_mean_at_O_eV": 0.15, "atoms_within_3.5_Å_of_it_xyz": "O 0.00 0.00 0.00; Ga 1.52 -0.07 1.12; Zn -1.91 -0.18 0.50; Zn -0.48 1.70 -0.93; Zn -0.08 -1.52 -1.30; O -2.04 -1.20 -1.38; O 2.36 -1.42 -0.21; O -2.43 1.59 -0.28; O 1.17 -1.79 2.00; O 0.73 0.57 2.78; O -0.44 0.98 -2.73; O 2.64 1.34 0.51; O -1.94 -0.89 2.41; O 0.35 3.25 -0.15; O 0.01 -3.32 -0.43; Ga -0.07 -1.12 3.16; Ga 1.50 -3.00 0.63"}, "cell's_gap_eV": {"r²SCAN": 1.59, "HSE06": 2.72, "DD-PBE0": 3.86, "HISS": 3.68, "HSE06, relaxed": 2.79}, "calculated_static_permittivity_in_the_correction": 11.3, "charges": [{"charge": "+1", "starting_structures": "26", "it_is": "a fluoride ion", "its_anions": [{"atom": "F", "its_metals_(and_how_many_O_each_has)": "Ga at 2.03 Å (5 O), Zn at 2.04 Å (3 O), Zn at 2.13 Å (3 O)", "Bader_charge_e": -0.8}], "from_the_chosen_site_Å": 0.26, "film's_change": {"furthest_move": "O by 1.28 Å", "move_over_0.5_Å": "3 O, 3 Zn and 3 Ga", "bonds_broken": "4 Zn–O", "bonds_made": "4 Ga–O and 2 Zn–O"}, "atoms_within_3.5_Å_xyz": "F 0.00 0.00 0.00; Ga 1.52 -0.20 1.33; Zn -0.81 1.67 -0.86; Zn -0.44 -1.62 -1.31; O 2.27 -1.48 -0.03; O -2.26 -1.30 -0.87; O 0.77 -1.84 1.99; O 2.46 1.30 0.60; O -0.73 0.94 -2.65; O 0.53 0.53 2.82; Zn -2.90 -0.18 0.61; O 0.10 3.12 -0.03; O -2.68 1.61 -0.20; Ga -0.41 -1.09 3.16; O 0.90 -1.84 -2.69; Ga 1.26 -3.07 0.71; O -0.15 -3.38 -0.42", "its_own_atoms'_wavenumbers_cm⁻¹": [382, 293, 181], "formation_energy_eV": {"r²SCAN": -0.95, "HSE06": -0.69, "DD-PBE0": -0.24, "HISS": -0.34, "HSE06, relaxed": -0.66}, "of_which_the_images'_correction_in_r²SCAN_eV": 0.12, "to_add_for_a_free_energy_eV": {"against": "1 bar of F₂ and 0.2 bar of O₂"}}, {"charge": "−1", "starting_structures": "44, of which 28 shared their charge with a band, or had no bond to hold it", "it_is": "a fluoride ion, with two electrons trapped near it", "its_anions": [{"atom": "F", "its_metals_(and_how_many_O_each_has)": "Ga at 1.89 Å (4 O), Ga at 2.30 Å (3 O)", "Bader_charge_e": -0.8}], "trapped_electrons": {"of_the_highest_filled_level": "Ga with 3 O has 22% (and gains 0.70 e), Zn with 3 O has 21% (and gains 0.48 e)", "closest_of_those_metals": "Ga–Zn at 2.43 Å, against 3.36 in the perfect film"}, "from_the_chosen_site_Å": 2.14, "film's_change": {"furthest_move": "Ga by 1.28 Å", "move_over_0.5_Å": "2 Ga, 3 O and 2 Zn", "bonds_broken": "1 In–O, 2 Ga–O and 2 Zn–O", "bonds_made": "2 Ga–O and 2 Zn–O"}, "atoms_within_3.5_Å_xyz": "F 0.00 0.00 0.00; Ga 1.31 -1.24 -0.57; Ga 1.26 1.79 -0.69; Ga 1.26 0.44 2.13; O 2.22 -0.73 1.13; O 0.10 -1.77 -1.96; O 1.25 2.02 1.21; O 2.24 0.20 -1.47; O -2.63 0.68 0.73; Zn -0.28 -0.08 -2.86; O -1.14 -2.20 1.51; Zn -2.75 -1.25 0.81; O 1.35 -2.96 0.18; Zn -2.77 1.41 -1.03; O -2.13 0.33 -2.61; O 0.18 -0.20 3.44", "its_own_atoms'_wavenumbers_cm⁻¹": [442, 248, 180], "trapped_electrons'_Kohn–Sham_level_from_the_conduction_edge_eV": {"r²SCAN": -0.63, "HSE06": -1.31, "DD-PBE0": -2.31, "HISS": -1.88, "HSE06, relaxed": -1.39}, "formation_energy_eV": {"r²SCAN": 0.88, "HSE06": 0.75, "DD-PBE0": 0.32, "HISS": 0.56, "HSE06, relaxed": 0.71}, "of_which_the_images'_correction_in_r²SCAN_eV": 0.12, "to_add_for_a_free_energy_eV": {"against": "1 bar of F₂ and 0.2 bar of O₂"}}], "between_the_charges'_forms_in_r²SCAN_Å": {"+1 and −1": 2.3}, "levels_from_the_conduction_edge_eV": {"(+1/−1)": {"r²SCAN": 0.92, "HSE06": 0.72, "DD-PBE0": 0.28, "HISS": 0.45, "HSE06, relaxed": 0.69}}, "stablest_of_these_charges_at_the_conduction_edge,_before_any_hop": {"r²SCAN": "+1", "HSE06": "+1", "DD-PBE0": "+1", "HISS": "+1", "HSE06, relaxed": "+1"}, "those_methods_agree_on_it": true, "formation_energy_of_this_site's_bare_vacancy,_before_any_settling_elsewhere,_by_charge_eV": {"+2": {"r²SCAN": 3.1, "HSE06": 3.45, "DD-PBE0": 4.5, "HISS": 4.66, "HSE06, relaxed": 3.54}, "0": {"r²SCAN": 4.06, "HSE06": 3.9, "DD-PBE0": 3.96, "HISS": 4.21, "HSE06, relaxed": 3.89}}, "energy_of_filling_it_from_½F₂,_with_electrons_at_the_conduction_edge_eV": {"from charge 0 to +1": {"r²SCAN": -5.01, "HSE06": -4.59, "DD-PBE0": -4.2, "HISS": -4.55, "HSE06, relaxed": -4.56}, "from charge +2 to +1": {"r²SCAN": -4.05, "HSE06": -4.14, "DD-PBE0": -4.74, "HISS": -5.0, "HSE06, relaxed": -4.2}}, "if_it_parts_into_that_vacancy_and_a_distant_ion": {"added_ions_compared_in_this_cell": 2, "formation_energy_of_the_lowest_at_−1_eV": {"r²SCAN": -3.38, "HSE06": -3.35, "DD-PBE0": -3.89, "HISS": -3.98, "HSE06, relaxed": -3.37}, "its_sum_with_the_neutral_vacancy's_eV": {"r²SCAN": 0.67, "HSE06": 0.55, "DD-PBE0": 0.08, "HISS": 0.23, "HSE06, relaxed": 0.52}, "that_sum_over_the_searched_form_at_−1_eV": {"r²SCAN": -0.2, "HSE06": -0.2, "DD-PBE0": -0.25, "HISS": -0.34, "HSE06, relaxed": -0.18}, "level_(+1/−1)_with_that_sum,_from_the_conduction_edge_eV": {"r²SCAN": 0.81, "HSE06": 0.62, "DD-PBE0": 0.16, "HISS": 0.28, "HSE06, relaxed": 0.59}}, "notes": ["At charge +1, this is the form into which it settled while its hops were searched, 0.17 eV under the first search's lowest in r²SCAN. ", "At charge −1 the ion lies 2.1 Å from its site, so that form may be better seen as an added ion near a neutral vacancy.", "At charge −1, the film doesn't go back once the defect is undone, but in r²SCAN stays 0.09 eV over where it began.", "In r²SCAN, HSE06, DD-PBE0, HISS and relaxed HSE06 it's a shallow donor here, unless the ion can leave its site behind, and this form at −1 is at most metastable."], "note_on_the_runs": "A run of rough relaxations has up to four, with the time of all and the steps of the longest.", "run_times": ["rough r²SCAN relaxations of a search, in our DFT code, 36 runs (168 atoms): 104 to 1,846 s each on 4 vCPUs (AMD EPYC, Intel Xeon).", "relaxations with a learned potential, and not DFT (168 atoms): 8 s on one shared H100.", "r²SCAN relaxation and single point, in our DFT code, 6 runs (168 atoms): 177 to 779 s each on 8 vCPUs (AMD EPYC, Intel Xeon).", "single points in HSE06, DD-PBE0, HISS, with the search for lower states, in our DFT code, 3 runs (168 atoms): 42 to 84 s each on one H100.", "HSE06 relaxation and single point, in our DFT code, 3 runs (168 atoms): 25 to 26 s each on one H100.", "r²SCAN force constants by finite differences, in our DFT code, 4 runs (168 atoms): 255 to 526 s each on 8 vCPUs (AMD EPYC, Intel Xeon).", "the molecule F₂ in each method, with its modes, in our DFT code (2 atoms): 341 s on 8 vCPUs (Intel Xeon).", "the molecule O₂ in each method, in our DFT code (2 atoms): 68 s on one H200.", "rough r²SCAN relaxations of a search, in our DFT code (168 atoms): 57 s on 8 vCPUs (Intel Xeon).", "single points in HSE06, DD-PBE0, HISS, with the search for lower states, in our DFT code (168 atoms): 42 s on one H200.", "HSE06 relaxation and single point, in our DFT code (168 atoms): 28 s on one H200.", "single points in r²SCAN, HSE06, DD-PBE0, HISS, with the search for lower states, in our DFT code (168 atoms): 141 s on one H200.", "single points in HSE06, with the search for lower states, in our DFT code (168 atoms): 35 s on one H200."]}